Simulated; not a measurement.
{"formula": "Zr3O3N2", "space_group": "Cm", "property": "Bader charges", "method": {"name": "r²SCAN, with Bader's analysis of the density", "program": "our DFT code", "known_error": "In our tests on over 100 crystals, our DFT code's and VASP's mean charges of an element differed by 0.01 e in the median, and by about 0.3 e at most, in perchlorates, where our DFT code's match a calculation with all the electrons."}, "notes": ["Sites are numbered by element in the order of the structure's list, and are given only where an element's atoms differ by 0.05 e or more.", "A Bader charge is not an oxidation state: in a salt it's usually smaller, and in an alloy it also counts how the atoms share the space.", "Our own script averages the atoms' charges, and gives any maximum of the density on a bond between two like atoms of a non-metal or metalloid to those atoms.", "The remaining notes are on the crystal's structure and ground state.", "The gap in r²SCAN is typically 20 to 30% too narrow, by our tests."], "caution": "The crystal's structure or ground state is in some doubt; see the notes after the results.", "values": {"mean_charges_e": {"Zr": 2.53, "O": -1.38, "N": -1.73}, "charges_of_unlike_sites_e": {"Zr1": 2.47, "Zr2": 2.51, "Zr3": 2.58, "Zr4": 2.59, "Zr5": 2.5, "Zr6": 2.54, "O1": -1.4, "O2": -1.39, "O3": -1.4, "O4": -1.36, "O5": -1.35, "O6": -1.36, "N1": -1.75, "N2": -1.74, "N3": -1.76, "N4": -1.68}, "mean_basin_volumes_Å3": {"Zr": 11.0, "O": 15.9, "N": 17.0}}, "structure": {"cell": {"a": 10.695, "b": 4.01, "c": 10.71, "beta": 90.59}, "sites": [["Zr", "2a", 0, 0, 0], ["Zr", "2a", 0.0063, 0, 0.3839], ["Zr", "2a", 0.045, 0, 0.6924], ["Zr", "2a", 0.6716, 0, 0.193], ["Zr", "2a", 0.7194, 0, 0.5], ["Zr", "2a", 0.7266, 0, 0.8834], ["O", "2a", 0.1098, 0, 0.1952], ["O", "2a", 0.171, 0, 0.8634], ["O", "2a", 0.6166, 0, 0.7005], ["O", "2a", 0.8183, 0, 0.3289], ["O", "2a", 0.8206, 0, 0.0631], ["O", "2a", 0.9075, 0, 0.5561], ["N", "2a", 0.1601, 0, 0.5226], ["N", "2a", 0.565, 0, 0.3633], ["N", "2a", 0.5686, 0, 0.0188], ["N", "2a", 0.9092, 0, 0.8292]], "relaxed_in": "r²SCAN", "starting_structure": "a calculated one from the Materials Project"}, "ground_state": {"method": "r²SCAN", "program": "our DFT code", "energy_above_hull_meV_per_atom": 37, "magnetic_order": "none"}, "notes_on_the_results": {"notes": ["The remaining notes are on the crystal's structure and ground state.", "Another structure of this formula, one from the Materials Project in space group Cm too but with its atoms arranged differently, lies 34 meV per atom below the crystal."]}, "run_times": {"this_property": ["Our DFT code, r²SCAN single point with Bader charges (16 atoms, 160 k-points): 12 s on 16 vCPUs (AMD EPYC)."]}}